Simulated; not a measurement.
{"formula": "Mg3TeSe2", "space_group": "Cc", "property": "Seebeck coefficient against doping and temperature", "of": {"carriers": "electrons"}, "method": {"name": "Boltzmann equation at a constant relaxation time, on r²SCAN's bands with spin–orbit coupling and without rVV10", "program": "The DFT code and BoltzTraP2 26.3.1"}, "notes": ["BoltzTraP2 interpolated the bands from 175 k-points that symmetry leaves distinct, and misses further points near the edges by about 1 meV.", "Each mass is that of one parabolic band with as many electrons and the same conductivity or Seebeck coefficient.", "The values without an axis are for grains of all orientations side by side. In so low a symmetry the axes are the conductivity's principal ones, which are found anew at each doping and temperature.", "While one sign of carrier conducts, the coefficient depends on how the relaxation time changes with energy, and not on its length. The second set of values has scattering in proportion to the density of states, which in doped crystals missed measurements by more, nearly always falling short, and sometimes had the wrong sign.", "Doping only moves the Fermi level in the static crystal's bands, which is crude at 10²¹ per cm³. Phonon drag and polarons are left out, and whether the crystal can be so doped or so heated isn't calculated.", "The remaining notes are on the crystal's structure and ground state.", "The gap in r²SCAN+rVV10 is typically 20 to 30% too narrow, by our tests.", "With spin–orbit coupling a gap in r²SCAN+rVV10 is usually too narrow, so it needn't be nearer the real one than the gap without."], "caution": "Some of these results are doubtful; see the notes after them.", "structure": {"cell": {"a": 7.461, "b": 12.939, "c": 7.452, "beta": 109.3}, "sites": [["Mg", "4a", 0, 0.0824, 0], ["Mg", "4a", 0.0262, 0.239, 0.5018], ["Mg", "4a", 0.031, 0.4057, 0.0222], ["Te", "4a", 0.3934, 0.086, 0.1308], ["Se", "4a", 0.3928, 0.2544, 0.6339], ["Se", "4a", 0.3947, 0.4175, 0.1332]], "relaxed_in": "r²SCAN+rVV10", "starting_structure": "a calculated one from the Alexandria database"}, "values": {"net_doping_per_cm3": [1e+18, 1e+19, 1e+20, 1e+21], "seebeck_coefficient_microvolt_per_K": {"300 K": [-295, -122, -53, null], "600 K": [-391, -205, -106, null], "900 K": [-472, -283, -154, null]}, "seebeck_coefficient_with_scattering_by_density_of_states_microvolt_per_K": {"300 K": [-245, -85, 23, null], "600 K": [-331, -146, -1, null], "900 K": [-383, -191, -33, null]}, "seebeck_coefficient_by_axis_microvolt_per_K": {"best conducting": {"300 K": [-294, -122, -54, null], "600 K": [-392, -206, -107, null], "900 K": [-473, -285, -157, null]}, "second": {"300 K": [-295, -121, -55, null], "600 K": [-391, -206, -108, null], "900 K": [-472, -283, -153, null]}, "third": {"300 K": [-295, -122, -50, null], "600 K": [-390, -204, -103, null], "900 K": [-470, -281, -153, null]}}, "conductivity_over_relaxation_time_1e18_per_ohm_m_s": {"300 K": [0.13, 1.3, 10, null], "600 K": [0.12, 1.2, 10, null], "900 K": [0.11, 1.1, 9.7, null]}, "conductivity_over_relaxation_time_by_axis_1e18_per_ohm_m_s": {"best conducting": {"300 K": [0.13, 1.3, 11, null], "600 K": [0.12, 1.2, 10, null], "900 K": [0.12, 1.1, 10, null]}, "second": {"300 K": [0.13, 1.3, 10, null], "600 K": [0.12, 1.2, 10, null], "900 K": [0.11, 1.1, 9.7, null]}, "third": {"300 K": [0.13, 1.3, 10, null], "600 K": [0.12, 1.2, 9.9, null], "900 K": [0.11, 1.1, 9.4, null]}}, "fermi_level_above_the_conduction_band_bottom_eV": {"300 K": [-0.02, 0.07, 0.31, null], "600 K": [-0.1, 0.04, 0.28, null], "900 K": [-0.21, -0.02, 0.24, null]}, "conductivity_mass_in_electron_masses": {"300 K": [0.22, 0.22, 0.27, null], "600 K": [0.23, 0.23, 0.28, null], "900 K": [0.25, 0.25, 0.29, null]}, "seebeck_mass_in_electron_masses": {"300 K": [0.21, 0.21, 0.39, null], "600 K": [0.23, 0.23, 0.42, null], "900 K": [0.28, 0.3, 0.46, null]}, "highest_power_factor_over_relaxation_time_1e10_W_per_m_K2_s": {"300 K": 5.7, "600 K": 19, "900 K": 34}, "doping_at_that_power_factor_per_cm3": {"300 K": 3e+20, "600 K": 4e+20, "900 K": 4e+20}, "seebeck_coefficient_at_that_power_factor_microvolt_per_K": {"300 K": -46, "600 K": -79, "900 K": -104}, "with_a_coefficient_of_at_least_100_microvolt_per_K": {"highest_power_factor_over_relaxation_time_1e10_W_per_m_K2_s": {"300 K": 1.9, "600 K": 15}, "doping_at_that_power_factor_per_cm3": {"300 K": 8e+18, "600 K": 2e+20}, "seebeck_coefficient_at_that_power_factor_microvolt_per_K": {"300 K": -134, "600 K": -100}}, "gap_of_these_bands_eV": 2.88}, "ground_state": {"method": "r²SCAN+rVV10", "program": "dft", "energy_above_hull_meV_per_atom": 27, "magnetic_order": "none"}, "notes_on_the_results": {"notes": ["The bands have a gap of 2.88 eV, against a gap of 3.01 eV without spin–orbit coupling.", "Within 0.3 eV of their bottom, the conduction bands have minima at Γ (one valley) and at the zone-boundary point k = (0.5, 0.5, −0.5) (2 valleys, 0.30 eV higher). Here k is in the reciprocal axes of the conventional cell. Valleys with a barrier of under 15 meV between them count as one.", "A null Seebeck coefficient at one doping is where the Fermi level would lie over 0.5 eV beyond the gap, which wasn't calculated.", "The highest power factor is sought among the dopings of 10¹⁷ to 10²¹ per cm³ that give the coefficient the carriers' own sign, and leave the Fermi level within 0.5 eV of the gap. At 300 and 600 K its coefficient is under 100 μV/K in size, so the carriers' own conduction of heat would leave a poor thermoelectric."], "on_the_method": {"known_error": "In our only tests with gaps over 1 eV in r²SCAN, on three oxides and TiCoSb, whose gaps reach 2.2 eV, it fell short of all 14 measured coefficients, typically by a third."}}, "run_times": {"this_property": ["r²SCAN single point, 2 runs (12 atoms): 14 s (3×3×3 k-mesh) and 37 s (5×5×5 k-mesh) on 4 vCPUs (AMD EPYC).", "r²SCAN single point with band energies (12 atoms, 3×3×3 k-mesh, bands at 77 k-points): 17 s on 16 vCPUs (AMD EPYC).", "r²SCAN single point with band energies (12 atoms, 3×3×3 k-mesh, bands at 10 k-points): 19 s on 4 vCPUs (AMD EPYC).", "r²SCAN+SOC single point with band energies, 3 runs (12 atoms, 3×3×3 k-mesh): from 44 s (bands at 39 k-points) to 88 s (bands at 117 k-points) on 16 vCPUs (AMD EPYC), summing to 3.0 min.", "BoltzTraP2, band interpolation and Boltzmann transport (12 atoms, 20 bands, 175 irreducible k-points): 7 s on 4 vCPUs (AMD EPYC).", "BoltzTraP2, band interpolation and search for valleys (12 atoms, 20 bands, 175 irreducible k-points): 4 s on 4 vCPUs (AMD EPYC).", "Together these used 57 vCPU-minutes."]}}